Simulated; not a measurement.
{"material": "amorphous Al₁O₁.₀₉N₀.₂₇ on monolayer WS₂", "family": "amorphous insulators on monolayer channels", "design": {"channel": "WS2", "host": "Al", "guest": null, "share": 0.4, "nitrogen": 0.2}, "what": "one periodic stack of amorphous Al₁O₁.₀₉N₀.₂₇ and monolayer WS₂, with two interfaces", "formula": "Al59W12H8N17O67S24", "method": "A stack is periodic, with one perfect trigonal prismatic sheet of 12 formula units between the two faces of a film of the insulator. The film was melted and quenched alone by the learned potential PET-MAD, with every mass set to 25 u, and four hydrogens on each face, which extra anions balance (two H₂O in an oxide). Restraints kept it within 21 Å, the anions apart, and each hydrogen on an anion near its face. That potential, with D3's dispersion, laid the sheet on the film and set the stack's height. Then r²SCAN+rVV10 relaxed its atoms for up to about eight steps at Γ, and r²SCAN at one other k-point lined up the sheet and the film's middle by the potentials at their atoms. The insulator's edges are medians over 6 cells of the glass alone, which PET-MAD quenched and r²SCAN relaxed. They are from PBE0 with 1/ε∞ of exact exchange, in one snapshot of PET-MAD's zero-point and 300 K vibrations. The sheet is cut from the 2H crystal, as r²SCAN+rVV10 relaxes that. Its edges are the free sheet's in HSE06, each moved as spin–orbit coupling moves r²SCAN's. The code is our DFT code, but for the crystal, the spin–orbit shifts and the glass's ε∞, which are VASP's.", "check_against_measurements": {"summary": "This method failed its check, against 20 barriers for holes by photoemission on MoS₂ and WS₂ of one or more layers. A change of insulator was 1.31 eV off (root mean square), where 0.5 was allowed and predicting no change gives 1.28. The values were 1.0 eV off, and the worst, one each of TiO₂ and ZnO, 2.5 eV. Three changes of channel on silica were 0.95 eV off, against 0.57. Six conduction edges by internal photoemission were from 0.4 eV too low to 1.4 eV too high. These figures are from before hydrogen was tethered to the anions in the melt. The channel's gap, which the barrier for electrons subtracts, is unchecked, as are the density, the permittivity and the bonds.", "properties": {}}, "caveats": ["The barriers rest on the dipoles of the film's faces, which the potential and the assumed amount of hydrogen set, and the standard errors leave that out. The potential feels no long-range field, and nothing keeps a film unpolarised. So a stack's barriers are for the film's middle, between faces whose own can differ by 2 eV. An insulator that is grown on a sheet may meet it quite differently, and its screening of the sheet's gap isn't included.", "A stack has a gap if r²SCAN gives it over 0.3 eV at its one k-point. The others are averaged in, and the mean is unsound if they are the majority.", "By our own rule, a cell is partly crystallised if its cations' strongest Bragg peak is over half a perfect crystal's. Glassy ones have 0.15 to 0.4 of it, and some lie between.", "The hybrid's gaps of these glasses can miss those of real films by about 2 eV either way. Silica's is 9.9 eV against a measured 8.9 (Afanas'ev and Stesmans, 2000).", "The quick quench leaves defects in some films, such as molecules of water, or silicon with under four anions."], "against_photoemission": "This very pair wasn't compared. In the check's Al₂O₃ on monolayer WS₂, the barrier for holes is 0.32 eV above one group's measured value. Nitrogen moves the valence edge, and this design may miss by another amount.", "this_stack": {"electron_barrier_ev": 1.7, "hole_barrier_ev": 2.138, "r2scan_gap_at_one_k_point_ev": 1.608}, "mean_of_all_stacks": {"electron_barrier_ev": 1.687, "hole_barrier_ev": 2.151, "percent_with_a_gap": 100.0}, "partly_crystallised": false, "strongest_bragg_peak_of_the_cations": 0.271, "closest_pair_across_without_hydrogen": {"atoms": "S–N", "angstrom": 3.0}, "hydrogens_on_no_anion": 0, "oxygens_with_two_or_more_hydrogens": 0, "quench_ps": 14.4, "structure_from_learned_potential": {"lattice_angstrom": [[10.97, 0.0, 0.0], [-5.485, 9.5, 0.0], [0.0, 0.0, 26.625]], "sites_fractional": [["W", 0.1612, 0.6573, 0.0578], ["S", 0.8276, 0.3236, 0.9988], ["S", 0.8282, 0.3245, 0.1161], ["W", 0.3273, 0.99, 0.0584], ["S", 0.9951, 0.6575, 0.9989], ["S", 0.9945, 0.6577, 0.1163], ["W", 0.1618, 0.1578, 0.0571], ["S", 0.8285, 0.8244, 0.9993], ["S", 0.8277, 0.8243, 0.1159], ["W", 0.3283, 0.491, 0.0571], ["S", 0.9947, 0.1577, 0.9987], ["S", 0.9951, 0.1582, 0.1159], ["W", 0.4946, 0.8241, 0.0578], ["S", 0.1615, 0.4913, 0.9987], ["S", 0.1617, 0.4905, 0.1161], ["W", 0.4947, 0.3237, 0.0574], ["S", 0.1623, 0.9907, 0.999], ["S", 0.1608, 0.9919, 0.1165], ["W", 0.6608, 0.6574, 0.0575], ["S", 0.3286, 0.3242, 0.9982], ["S", 0.3293, 0.3254, 0.1151], ["W", 0.8281, 0.9916, 0.0575], ["S", 0.4952, 0.6585, 0.9987], ["S", 0.4947, 0.6574, 0.116], ["W", 0.6611, 0.157, 0.0579], ["S", 0.3276, 0.8242, 0.9996], ["S", 0.3281, 0.8235, 0.1167], ["W", 0.8284, 0.491, 0.0575], ["S", 0.4929, 0.1548, 0.9997], ["S", 0.4948, 0.1581, 0.1166], ["W", 0.9956, 0.8243, 0.0576], ["S", 0.6617, 0.4913, 0.9989], ["S", 0.6613, 0.4912, 0.116], ["W", 0.9949, 0.3243, 0.0574], ["S", 0.661, 0.9907, 0.9989], ["S", 0.6612, 0.9906, 0.1164], ["N", 0.6168, 0.3676, 0.4223], ["O", 0.5167, 0.3711, 0.5998], ["Al", 0.3187, 0.246, 0.357], ["O", 0.3279, 0.3953, 0.6529], ["N", 0.6342, 0.5088, 0.8108], ["O", 0.0676, 0.5809, 0.5638], ["Al", 0.5387, 0.8818, 0.6647], ["N", 0.3478, 0.4095, 0.3281], ["O", 0.8741, 0.1654, 0.7542], ["Al", 0.4394, 0.3115, 0.6579], ["N", 0.0165, 0.3408, 0.5145], ["Al", 0.9448, 0.6076, 0.4226], ["O", 0.892, 0.515, 0.7583], ["Al", 0.2503, 0.3896, 0.2702], ["N", 0.8356, 0.8241, 0.6276], ["Al", 0.4775, 0.4492, 0.7687], ["Al", 0.9007, 0.1685, 0.8208], ["N", 0.8673, 0.0883, 0.5568], ["Al", 0.7243, 0.316, 0.4637], ["O", 0.3852, 0.032, 0.7364], ["O", 0.055, 0.4391, 0.7374], ["Al", 0.3972, 0.7287, 0.2782], ["O", 0.6796, 0.1366, 0.4644], ["O", 0.8036, 0.647, 0.6988], ["N", 0.6612, 0.9475, 0.3903], ["Al", 0.955, 0.8807, 0.7504], ["N", 0.8343, 0.6642, 0.452], ["O", 0.3215, 0.6392, 0.5027], ["O", 0.5099, 0.3412, 0.7205], ["N", 0.6136, 0.2793, 0.8929], ["O", 0.1158, 0.8963, 0.4977], ["Al", 0.7908, 0.9553, 0.5069], ["N", 0.2263, 0.2577, 0.2263], ["O", 0.4577, 0.8709, 0.2395], ["O", 0.9963, 0.1243, 0.6595], ["O", 0.7154, 0.2607, 0.7151], ["Al", 0.6088, 0.3112, 0.354], ["Al", 0.4406, 0.237, 0.4486], ["O", 0.7063, 0.0417, 0.6626], ["Al", 0.3556, 0.0207, 0.6282], ["O", 0.5473, 0.1695, 0.6317], ["Al", 0.3126, 0.4226, 0.4581], ["Al", 0.0812, 0.2186, 0.5354], ["Al", 0.7156, 0.2099, 0.652], ["Al", 0.4781, 0.6921, 0.7582], ["O", 0.4986, 0.5542, 0.4643], ["O", 0.1967, 0.747, 0.7552], ["Al", 0.8494, 0.062, 0.7019], ["Al", 0.0125, 0.3644, 0.4455], ["O", 0.9702, 0.2311, 0.3991], ["O", 0.8584, 0.323, 0.6145], ["O", 0.7614, 0.3216, 0.3313], ["O", 0.381, 0.8392, 0.4318], ["O", 0.3208, 0.6049, 0.7081], ["O", 0.8664, 0.3115, 0.8248], ["Al", 0.8431, 0.2404, 0.5482], ["O", 0.8139, 0.8979, 0.7246], ["O", 0.84, 0.6068, 0.595], ["Al", 0.0854, 0.7324, 0.3124], ["Al", 0.5042, 0.6855, 0.5065], ["O", 0.9869, 0.5709, 0.269], ["Al", 0.8719, 0.3392, 0.7577], ["O", 0.1342, 0.1552, 0.3497], ["O", 0.8978, 0.4309, 0.4398], ["O", 0.9489, 0.6199, 0.3557], ["Al", 0.5409, 0.2425, 0.5618], ["Al", 0.5624, 0.9634, 0.4407], ["O", 0.1221, 0.0285, 0.7705], ["Al", 0.5427, 0.2023, 0.741], ["N", 0.2812, 0.1306, 0.6647], ["O", 0.2325, 0.7006, 0.3111], ["O", 0.1931, 0.2834, 0.7373], ["O", 0.7348, 0.0629, 0.8537], ["O", 0.5875, 0.216, 0.8033], ["N", 0.4637, 0.855, 0.89], ["Al", 0.7093, 0.7378, 0.6824], ["O", 0.3738, 0.0607, 0.4507], ["Al", 0.93, 0.0041, 0.6021], ["Al", 0.8504, 0.0469, 0.3973], ["O", 0.5967, 0.7677, 0.8114], ["O", 0.8618, 0.7511, 0.7956], ["Al", 0.6718, 0.8141, 0.3557], ["Al", 0.0434, 0.9643, 0.3501], ["O", 0.9045, 0.9952, 0.4544], ["Al", 0.8332, 0.492, 0.3105], ["O", 0.0819, 0.9094, 0.408], ["Al", 0.1804, 0.9776, 0.5538], ["Al", 0.8809, 0.4793, 0.5756], ["Al", 0.5423, 0.3278, 0.8409], ["N", 0.7335, 0.3277, 0.5361], ["N", 0.3633, 0.8641, 0.6518], ["O", 0.5381, 0.7132, 0.3065], ["N", 0.2675, 0.3784, 0.5299], ["O", 0.3613, 0.5182, 0.7882], ["O", 0.0947, 0.8889, 0.3039], ["Al", 0.2184, 0.4556, 0.7457], ["Al", 0.0586, 0.604, 0.7266], ["N", 0.6492, 0.4758, 0.3048], ["Al", 0.6215, 0.8792, 0.8636], ["Al", 0.1339, 0.3278, 0.363], ["O", 0.0454, 0.636, 0.6626], ["Al", 0.1826, 0.507, 0.5439], ["O", 0.5535, 0.7341, 0.6484], ["O", 0.7267, 0.7972, 0.8866], ["O", 0.6322, 0.6427, 0.3782], ["O", 0.2819, 0.5597, 0.2474], ["Al", 0.6964, 0.2102, 0.8531], ["Al", 0.4491, 0.4236, 0.5473], ["O", 0.1255, 0.6996, 0.4389], ["Al", 0.262, 0.6598, 0.4399], ["O", 0.6071, 0.8656, 0.4952], ["O", 0.1456, 0.8554, 0.6044], ["Al", 0.1244, 0.5349, 0.279], ["O", 0.3668, 0.0731, 0.5647], ["O", 0.8422, 0.833, 0.5262], ["O", 0.569, 0.6155, 0.5561], ["Al", 0.5324, 0.5477, 0.3252], ["Al", 0.2169, 0.0109, 0.7188], ["O", 0.3196, 0.2863, 0.4247], ["O", 0.0593, 0.1872, 0.8353], ["Al", 0.179, 0.2236, 0.6728], ["O", 0.4332, 0.1869, 0.3476], ["Al", 0.377, 0.5796, 0.6491], ["Al", 0.3473, 0.854, 0.7233], ["Al", 0.223, 0.898, 0.4428], ["O", 0.0537, 0.8632, 0.701], ["O", 0.4781, 0.3064, 0.5109], ["O", 0.374, 0.284, 0.8112], ["Al", 0.7804, 0.582, 0.7614], ["O", 0.866, 0.9283, 0.3516], ["O", 0.2704, 0.5945, 0.6041], ["N", 0.1977, 0.4691, 0.4199], ["Al", 0.6555, 0.5584, 0.4317], ["O", 0.5695, 0.6151, 0.7278], ["Al", 0.1825, 0.7052, 0.6149], ["O", 0.5089, 0.8581, 0.7333], ["O", 0.0921, 0.3751, 0.304], ["Al", 0.7028, 0.6948, 0.8305], ["Al", 0.1902, 0.1981, 0.7975], ["Al", 0.7604, 0.7038, 0.572], ["Al", 0.9505, 0.737, 0.6486], ["O", 0.1006, 0.0822, 0.5692], ["Al", 0.9516, 0.8519, 0.4643], ["H", 0.6051, 0.4146, 0.2735], ["H", 0.1739, 0.241, 0.1936], ["H", 0.2098, 0.1637, 0.239], ["H", 0.4959, 0.9645, 0.2523], ["H", 0.7717, 0.8065, 0.9191], ["H", 0.4577, 0.9287, 0.9108], ["H", 0.6364, 0.3174, 0.928], ["H", 0.3775, 0.761, 0.8972]]}, "structure_after_r2scan": {"lattice_angstrom": [[10.97, 0.0, 0.0], [-5.485, 9.5, 0.0], [0.0, 0.0, 26.625]], "sites_fractional": [["W", 0.1558, 0.6563, 0.0639], ["S", 0.8226, 0.3229, 0.0048], ["S", 0.8231, 0.3235, 0.1226], ["W", 0.3221, 0.9892, 0.0645], ["S", 0.9898, 0.6568, 0.0048], ["S", 0.9892, 0.6565, 0.1229], ["W", 0.1571, 0.1574, 0.0636], ["S", 0.8232, 0.8234, 0.005], ["S", 0.8224, 0.8232, 0.1225], ["W", 0.3233, 0.4898, 0.0633], ["S", 0.9898, 0.1567, 0.0046], ["S", 0.9895, 0.1567, 0.1223], ["W", 0.4893, 0.8234, 0.0639], ["S", 0.1562, 0.4902, 0.0047], ["S", 0.1562, 0.4891, 0.1226], ["W", 0.4895, 0.3232, 0.0633], ["S", 0.1568, 0.99, 0.005], ["S", 0.1557, 0.9905, 0.1231], ["W", 0.6555, 0.6564, 0.0636], ["S", 0.3232, 0.3233, 0.0041], ["S", 0.3246, 0.3243, 0.1219], ["W", 0.8225, 0.9902, 0.0636], ["S", 0.4894, 0.6573, 0.0046], ["S", 0.4892, 0.6564, 0.1228], ["W", 0.6561, 0.1562, 0.0639], ["S", 0.322, 0.8231, 0.0054], ["S", 0.3223, 0.8222, 0.1231], ["W", 0.823, 0.4901, 0.0636], ["S", 0.4879, 0.1542, 0.0054], ["S", 0.4897, 0.157, 0.123], ["W", 0.99, 0.8233, 0.0639], ["S", 0.6564, 0.4904, 0.0046], ["S", 0.6559, 0.4898, 0.1225], ["W", 0.9895, 0.3233, 0.0635], ["S", 0.6559, 0.9899, 0.0047], ["S", 0.6562, 0.9897, 0.1229], ["N", 0.6171, 0.3678, 0.4201], ["O", 0.5178, 0.3709, 0.5986], ["Al", 0.3208, 0.2477, 0.3547], ["O", 0.3293, 0.3968, 0.6517], ["N", 0.6358, 0.5089, 0.8105], ["O", 0.0688, 0.5812, 0.5622], ["Al", 0.5415, 0.8836, 0.663], ["N", 0.3507, 0.4102, 0.3248], ["O", 0.8777, 0.1677, 0.753], ["Al", 0.4418, 0.3154, 0.657], ["N", 0.0187, 0.341, 0.5128], ["Al", 0.9457, 0.6071, 0.4209], ["O", 0.893, 0.5161, 0.7576], ["Al", 0.2476, 0.3861, 0.2684], ["N", 0.8386, 0.8258, 0.6261], ["Al", 0.4797, 0.4502, 0.768], ["Al", 0.9024, 0.1696, 0.8199], ["N", 0.8682, 0.0889, 0.5553], ["Al", 0.7246, 0.3159, 0.4618], ["O", 0.3888, 0.0343, 0.735], ["O", 0.0575, 0.4412, 0.7366], ["Al", 0.3985, 0.7264, 0.2759], ["O", 0.6776, 0.1363, 0.4621], ["O", 0.809, 0.6509, 0.6977], ["N", 0.6633, 0.9457, 0.3881], ["Al", 0.9572, 0.88, 0.7488], ["N", 0.835, 0.663, 0.451], ["O", 0.3229, 0.6399, 0.5008], ["O", 0.513, 0.3431, 0.7195], ["N", 0.6131, 0.2773, 0.8928], ["O", 0.1164, 0.8959, 0.4965], ["Al", 0.793, 0.9565, 0.505], ["N", 0.2014, 0.2439, 0.2252], ["O", 0.4557, 0.8658, 0.2357], ["O", 0.9991, 0.1263, 0.6577], ["O", 0.7188, 0.2628, 0.7137], ["Al", 0.6103, 0.3112, 0.3518], ["Al", 0.4407, 0.2385, 0.4472], ["O", 0.7095, 0.0436, 0.6617], ["Al", 0.3639, 0.0267, 0.6276], ["O", 0.5534, 0.1706, 0.6289], ["Al", 0.3138, 0.4245, 0.4562], ["Al", 0.084, 0.2198, 0.5337], ["Al", 0.7208, 0.2128, 0.6505], ["Al", 0.4808, 0.6928, 0.7564], ["O", 0.5, 0.5557, 0.4623], ["O", 0.1996, 0.7478, 0.7541], ["Al", 0.8529, 0.0638, 0.7006], ["Al", 0.0133, 0.3643, 0.4438], ["O", 0.97, 0.2302, 0.3977], ["O", 0.8627, 0.3251, 0.6127], ["O", 0.7639, 0.3224, 0.3298], ["O", 0.3831, 0.8407, 0.4303], ["O", 0.3241, 0.6053, 0.7066], ["O", 0.8673, 0.3118, 0.8238], ["Al", 0.8447, 0.2411, 0.5466], ["O", 0.8172, 0.8999, 0.7233], ["O", 0.8407, 0.6067, 0.5936], ["Al", 0.0885, 0.7326, 0.3108], ["Al", 0.5058, 0.6861, 0.5047], ["O", 0.9899, 0.5718, 0.2671], ["Al", 0.8743, 0.3411, 0.7568], ["O", 0.1358, 0.1557, 0.3487], ["O", 0.8984, 0.4304, 0.438], ["O", 0.9514, 0.62, 0.354], ["Al", 0.5443, 0.2434, 0.5602], ["Al", 0.5656, 0.9629, 0.4384], ["O", 0.124, 0.0294, 0.7694], ["Al", 0.5464, 0.2044, 0.7398], ["N", 0.2854, 0.1333, 0.6634], ["O", 0.2354, 0.7, 0.3094], ["O", 0.1954, 0.284, 0.7359], ["O", 0.7362, 0.0633, 0.8529], ["O", 0.5901, 0.2189, 0.8024], ["N", 0.4649, 0.856, 0.8898], ["Al", 0.7137, 0.7401, 0.6811], ["O", 0.3701, 0.0623, 0.4486], ["Al", 0.9314, 0.0046, 0.6002], ["Al", 0.8522, 0.0452, 0.3951], ["O", 0.596, 0.767, 0.8108], ["O", 0.862, 0.7523, 0.7945], ["Al", 0.6745, 0.8139, 0.353], ["Al", 0.0461, 0.9645, 0.3482], ["O", 0.9074, 0.996, 0.4527], ["Al", 0.8358, 0.4924, 0.3085], ["O", 0.0812, 0.9074, 0.4063], ["Al", 0.1802, 0.9758, 0.553], ["Al", 0.8822, 0.4804, 0.5734], ["Al", 0.543, 0.328, 0.8406], ["N", 0.7354, 0.3287, 0.5343], ["N", 0.3651, 0.8665, 0.6504], ["O", 0.5414, 0.714, 0.3034], ["N", 0.2695, 0.3796, 0.5281], ["O", 0.3632, 0.5192, 0.7867], ["O", 0.097, 0.8887, 0.302], ["Al", 0.2207, 0.4564, 0.744], ["Al", 0.0599, 0.6057, 0.7258], ["N", 0.6538, 0.4776, 0.3019], ["Al", 0.6221, 0.8798, 0.8626], ["Al", 0.1328, 0.3266, 0.3615], ["O", 0.0479, 0.6361, 0.6617], ["Al", 0.184, 0.508, 0.5421], ["O", 0.5558, 0.7347, 0.6477], ["O", 0.7263, 0.7971, 0.8859], ["O", 0.6337, 0.642, 0.3756], ["O", 0.282, 0.5574, 0.2452], ["Al", 0.6976, 0.2109, 0.8522], ["Al", 0.451, 0.4241, 0.546], ["O", 0.1265, 0.6999, 0.4373], ["Al", 0.2635, 0.6613, 0.4381], ["O", 0.6088, 0.8663, 0.4939], ["O", 0.1377, 0.8498, 0.6028], ["Al", 0.1265, 0.5349, 0.2772], ["O", 0.3669, 0.0714, 0.5638], ["O", 0.844, 0.8342, 0.5246], ["O", 0.5708, 0.616, 0.5545], ["Al", 0.5355, 0.5478, 0.322], ["Al", 0.2201, 0.0131, 0.7177], ["O", 0.3221, 0.2895, 0.4225], ["O", 0.0618, 0.1899, 0.8342], ["Al", 0.1813, 0.2244, 0.6712], ["O", 0.4349, 0.1886, 0.3441], ["Al", 0.3787, 0.5812, 0.6472], ["Al", 0.3498, 0.855, 0.7221], ["Al", 0.2228, 0.8982, 0.4412], ["O", 0.0579, 0.8659, 0.6995], ["O", 0.4796, 0.3066, 0.5096], ["O", 0.3755, 0.2851, 0.8104], ["Al", 0.7805, 0.5827, 0.7599], ["O", 0.8685, 0.9275, 0.3491], ["O", 0.2721, 0.5961, 0.6024], ["N", 0.1987, 0.4704, 0.4175], ["Al", 0.657, 0.559, 0.4297], ["O", 0.575, 0.617, 0.7275], ["Al", 0.1829, 0.7052, 0.6133], ["O", 0.5115, 0.8587, 0.7316], ["O", 0.0921, 0.3743, 0.3023], ["Al", 0.7035, 0.6949, 0.8296], ["Al", 0.1918, 0.1989, 0.7964], ["Al", 0.7628, 0.7049, 0.5704], ["Al", 0.957, 0.7412, 0.6461], ["O", 0.1022, 0.0832, 0.5673], ["Al", 0.9524, 0.8515, 0.4629], ["H", 0.6109, 0.4157, 0.2708], ["H", 0.1006, 0.1883, 0.213], ["H", 0.2311, 0.1724, 0.2339], ["H", 0.5039, 0.9611, 0.2475], ["H", 0.7723, 0.8073, 0.918], ["H", 0.4562, 0.9288, 0.9103], ["H", 0.6343, 0.3128, 0.9283], ["H", 0.3737, 0.7637, 0.8921]]}, "definitions": "The barrier for holes is the channel's valence edge less the insulator's, and that for electrons is the insulator's conduction edge less the channel's. By our own rule, the glass's valence edge passes over one filled level for every 20 anions, which in oxides usually puts it 0.2 to 0.7 eV under the highest, and with nitrogen can put it further. Its conduction edge passes over up to as many empty levels that are spread over fewer than ten atoms.", "run_times": ["r²SCAN and HSE06 on the channel in our DFT code, 2 runs (3 to 12 atoms): 22 to 28 s each on 16 vCPUs (AMD EPYC, Intel Xeon).", "melt, quench and vibrations of the glass with PET-MAD, 6 runs (130 atoms): 1,934 to 3,005 s each on 4 vCPUs (AMD EPYC).", "r²SCAN relaxation of the glass in our DFT code, 6 runs (130 atoms): 76 to 394 s each on 16 vCPUs (AMD EPYC, Intel Xeon).", "levels of the glass in our DFT code, once with HSE06 and twice with dielectric-dependent PBE0, 6 runs (130 atoms): 138 to 437 s each on 16 vCPUs (AMD EPYC, Intel Xeon).", "melt and quench of the film with PET-MAD, 16 runs (151 atoms): 1,506 to 2,755 s each on 4 vCPUs (AMD EPYC, Intel Xeon).", "relaxation of the sheet on the film with PET-MAD and D3, 16 runs (187 atoms): 468 to 978 s each on 4 vCPUs (AMD EPYC, Intel Xeon).", "r²SCAN+rVV10 relaxation of the stack in our DFT code, 16 runs (187 atoms): 49 to 110 s each on 16 vCPUs (AMD EPYC, Intel Xeon)."]}